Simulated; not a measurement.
{"formula": "Y3RuGa3", "space_group": "C2/m", "property": "electric field gradients and quadrupole couplings", "method": {"name": "r²SCAN", "program": "dft", "known_error": "In our tests on 74 crystals, 83 quadrupole couplings of various elements lay typically 10% from the measured ones, and within 25% four times in five, though small ones can be far off."}, "notes": ["The gradients are for atoms at rest. Vzz is the tensor's principal value of largest size. A coupling is the size of eQVzz/h, for the isotope's tabulated quadrupole moment Q (Stone, IAEA, INDC(NDS)-0833, 2021). A site's number counts its element's sites in the structure's order."], "caution": "Some of these results are doubtful; see the notes after them.", "values": {"sites": {"Y1": {"Vzz_1e21_V_per_m2": -2.35, "asymmetry": 0.43}, "Y2": {"Vzz_1e21_V_per_m2": 2.04, "asymmetry": 0.79}, "Y3": {"Vzz_1e21_V_per_m2": -3.23, "asymmetry": 0.11}, "Ru": {"Vzz_1e21_V_per_m2": -6.44, "asymmetry": 0.18, "isotope": "101Ru", "quadrupole_coupling_size_MHz": 71.7, "highest_NQR_line_MHz": 21.4}, "Ga1": {"Vzz_1e21_V_per_m2": -4.96, "asymmetry": 0.92, "Vzz_axis": "along b", "isotope": "69Ga", "quadrupole_coupling_size_MHz": 20.5, "highest_NQR_line_MHz": 11.6}, "Ga2": {"Vzz_1e21_V_per_m2": 3.37, "asymmetry": 0.51, "Vzz_axis": "at 24° to its shortest bond (to Ga)", "isotope": "69Ga", "quadrupole_coupling_size_MHz": 13.9, "highest_NQR_line_MHz": 7.27}, "Ga3": {"Vzz_1e21_V_per_m2": -2.95, "asymmetry": 0.76, "Vzz_axis": "towards a neighbouring Ru", "isotope": "69Ga", "quadrupole_coupling_size_MHz": 12.2, "highest_NQR_line_MHz": 6.67}}}, "structure": {"cell": {"a": 10.768, "b": 4.26, "c": 14.25, "beta": 110.2}, "sites": [["Y", "4i", 0.0326, 0, 0.3819], ["Y", "4i", 0.1045, 0, 0.9241], ["Y", "4i", 0.2437, 0, 0.2336], ["Ru", "4i", 0.2605, 0, 0.5941], ["Ga", "4i", 0.3612, 0, 0.4562], ["Ga", "4i", 0.3907, 0, 0.9235], ["Ga", "4i", 0.4601, 0, 0.7662]], "relaxed_in": "r²SCAN", "starting_structure": "a calculated one from the Alexandria database"}, "ground_state": {"method": "r²SCAN", "program": "dft", "energy_above_hull_meV_per_atom": 13, "magnetic_order": "none"}, "notes_on_the_results": {"notes": ["By Löwdin's projections, Ga1's p orbital along the axis of Vzz holds 0.81 electrons, and the two across it 0.77 each on average; Ga2's p orbital along the axis of Vzz holds 0.76 electrons, and the two across it 0.93 each on average; Ga3's p orbital along the axis of Vzz holds 0.91 electrons, and the two across it 0.85 each on average. These counts move charge from anions to cations, so they compare only between sites with like neighbours, and to about 0.03 electron. In our tests an imbalance of under 0.2 electron followed the gradient poorly.", "At Y1, Y2, Y3 and Ru, a coarser mesh of k-points may change the gradient by up to a quarter, or by 0.04 × 10²¹ V/m² where it is small.", "Where the asymmetry is near 1, Vzz's sign and axis say little."]}, "run_times": {"this_property": ["r²SCAN single point with electric field gradients, 2 runs (14 atoms): 19 s (288 k-points) and 37 s (735 k-points) on 16 vCPUs (AMD EPYC).", "r²SCAN single point (14 atoms, 288 k-points): 23 s on 16 vCPUs (AMD EPYC).", "Together these used 21 vCPU-minutes."]}}